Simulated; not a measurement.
{"formula": "MgGa5", "space_group": "P-62m", "property": "optical response and colour of a metal", "method": {"name": "r²SCAN", "program": "dft", "known_error": "In our tests on 21 metals, its reflectance near 633 nm missed the measured one by 4 percentage points in the median, but by 19 to 28 in copper, TiN and AuAl₂, and in an earlier test by 38 in VN."}, "notes": ["The spectrum is that of independent particles, without local fields or spin–orbit coupling. The free electrons' damping isn't calculated, but taken as 0.1 eV. The transitions between bands are smeared by 0.1 eV, and their lifetimes, which would smooth peaks and dips, are left out.", "A reflectance is a flat surface's at normal incidence, and the colour is that of its mirror reflection in daylight. They and ε are means over polarisations. The film is free-standing and has that mean ε, and the sunlight is AM1.5G. The sphere is far smaller than the wavelength, and a value for a range is a mean over photon energy.", "The lowest plasmon is taken as the first energy at which ε₁ rises through zero with an ε₂ under 2, or under 5 if that zero is sharp. The strongest peak of energy loss can lie far higher. Over 8 eV ε₁ often grazes zero, so the plasmon can be many eV wide, and another zero could have counted. Its energy hasn't been tested against measurement."], "caution": "The crystal's structure or ground state is in some doubt; see the notes after the results.", "structure": {"cell": {"a": 5.108, "c": 4.829}, "sites": [["Mg", "1a", 0, 0, 0], ["Ga", "2c", "1/3", "2/3", 0], ["Ga", "3g", 0.3391, 0, 0.5]], "relaxed_in": "r²SCAN", "starting_structure": "a calculated one from the Materials Project"}, "values": {"unscreened_plasma_energy_of_free_electrons_eV": 10.29, "least_unscreened_plasma_energy_over_polarisations_eV": 10.01, "polarisation_of_plasmon_and_onset": "none, as they are those of the mean ε", "lowest_plasmon_eV": 13.5, "interband_onset_eV": null, "reflectance_percent": {"450 nm": 93, "550 nm": 93, "633 nm": 93, "650 nm": 93}, "permittivity_at_633_nm": {"ε1": -56, "ε2": 16}, "interband_ε2": {"0.5 eV": 109, "0.75 eV": 151, "1 eV": 118, "1.25 eV": 59, "1.5 eV": 33, "2 eV": 14, "3 eV": 3.9, "5 eV": 0.94}, "plasmonic_quality_−ε1/ε2_at_633_nm": 3.4, "colour_CIELAB": {"L*": 97, "a*": 0, "b*": 0, "C*": 0}, "sunlight_absorbed_by_an_opaque_piece_percent": 7, "daylight_through_a_10_nm_film_percent": 10, "width_of_hyperbolic_range_eV": 0.0, "absorption_of_a_small_sphere_in_water_um2_per_um3": {"400 to 700 nm": 2.0, "700 to 1350 nm": 0.54}, "mean_interband_ε2_from_800_to_2500_nm": 97}, "ground_state": {"method": "r²SCAN", "program": "dft", "energy_above_hull_meV_per_atom": 148, "magnetic_order": "none"}, "notes_on_the_results": {"notes": ["The free electrons' plasma energy is 10.29 eV (10.0 across c and 10.8 along c). With the transitions between bands, the lowest plasmon lies at 13.50 eV, where the mean ε₁ rises through zero and ε₂, with the free electrons' part, is 0.06.", "The mean ε₂ of the transitions between bands is already over 1 at 0.3 eV, the lowest energy that is looked at, so no onset is given. A clear window, in which it stays under 1 just above the plasmon, is looked for only where the plasmon lies under 5 eV.", "The absorption of a small sphere of it in water has no strong, clear peak between 0.5 and 5 eV, but rises to 27 μm² per μm³ by 5 eV. The sphere's plasmon needs ε₁ near −3.5 and a small ε₂.", "The remaining notes are on the crystal's structure and ground state.", "Another structure of this formula, one from the Materials Project in space group C2/m, lies 41 meV per atom below the crystal."]}, "run_times": {"this_property": ["r²SCAN single point with independent-particle optics (6 atoms, 9×9×9 k-mesh, 73 bands, k·p interpolation between the k-points): 1.7 min on 4 vCPUs (Intel Xeon)."]}}